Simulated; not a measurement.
{"step": "BHOCH(CH2N(CH3)2)(CH3)* → BOCH(CH2N(CH3)2)(CH3)* + H*", "face": "Ni(111)", "about": "Part of a network of reactions for the thermal atomic layer deposition of Ni on itself. The slab was cut from the crystal at rev-vdW-DF2's lattice (a = 3.497 Å), and is 6.1 Å thick, with its lowest 50% of atoms held. It's a magnet in rev-vdW-DF2, with up to 0.7 μB on an atom, and the learned potentials that proposed its structures take no spin. In rev-vdW-DF2's tests of this slab with Cl, CO and an adatom, a finer k-mesh than the energies' moved an energy of adsorption by up to 0.01 eV (0.8%), a wider cell (where the site was the same) by 0.007 eV (0.4%), and more held layers by 0.01 eV (0.6%), where the percentages are of those energies' mean size. r²SCAN+rVV10 makes the clean slab a stronger magnet than rev-vdW-DF2 does (0.81 μB an atom against 0.65), and can stand apart on it: counted from CH₄ and H₂, it puts a C atom 0.48 eV higher, against at most 0.13 on the pure metals without spin.", "method": "Plane-wave PAW DFT in our DFT code. rev-vdW-DF2 made the structures and vibrations, from starts that learned potentials proposed, and r²SCAN+rVV10, optB88-vdW and RPBE are single points on those structures. optB88-vdW is close kin to rev-vdW-DF2, so their agreement shows little, and RPBE has no dispersion, so it binds large fragments too weakly. A star marks what is adsorbed. Each fragment is alone in its cell on a clean face, where a film that grows is crowded and rough. Energies are electronic, with no zero-point energy unless they say so. The slab is Ni64, with its lowest 32 atoms held, in a cell of 0.85 nm² by 25 Å, with a dipole correction. Its k-mesh is 2×2 shifted for structures and 3×3 shifted for energies, which are extrapolated from a Gaussian smearing of 0.2 eV. Each energy had a search for lower electronic states. rev-vdW-DF2's also tested for a magnet, and the other methods have spin only where it found one. Wavenumbers are with the slab held still, so by the reduced mass the stretch of a bond to one of its atoms is too low, by up to about half where that atom is much the lighter. Reactants and products are each at their lowest found, and apart, from runs that aren't among those timed here. Atoms count as bonded within 1.22 times the sum of their covalent radii plus 0.1 Å, and hollows of different stacking aren't told apart.", "search": "The learned potential PET-MAD began 18 scans and 40 guesses with the bonds half made, and refined the lowest, which it also tried at 24 other places. Another learned potential climbed from 32 copies of the lowest tops. DFT tried 3 of the lowest paths, and a lower one may exist. Moves between sites and conformers are taken to be faster than the step. One calculator jumped between all these structures, which is the likely cause of any warning on its trajectory's energy.", "known_errors": ["Against 15 barriers of small molecules on Ru, Rh, Ir and NiAl, derived from measurements (three are those of functionals that match molecular beams, one of them RPBE), the mean absolute error was 0.41 eV (46% of the mean size) in rev-vdW-DF2, 0.50 (55%) in r²SCAN+rVV10, 0.35 (39%) in optB88-vdW and 0.16 (18%) in RPBE. On average rev-vdW-DF2 put the 7 from the gas 0.56 eV (77%) too low, the 5 splittings on the surface 0.29 eV (31%) too low and the 3 recombinations 0.28 eV (22%) too high. In rev-vdW-DF2, 29 differences between them of over 0.2 eV (0.87 on average) were 58% off, and 86% had the right sign. So rev-vdW-DF2 missed our pass mark (0.2 eV and 25%, with differences under 50% off and 85% right in sign). RPBE met it. Trends between faces are barely tested. No measured case had a halogen, a precursor or a large ligand, or was on Mo or a silicide.", "A random 162 steps were searched again on PET-MAD alone, about three times as hard and from another seed. In rev-vdW-DF2 its top was over 0.1 eV lower (about 14% of a typical barrier) in 24, and that much higher in 11. Only 10 of the lower ones were converged saddles that lead to the products, and those were at most 0.5 eV lower.", "As a test of the program alone, VASP made r²SCAN+rVV10 single points on the same structures for 1099 steps of smaller fragments without spin. Its barriers differed from our DFT code's by a mean 0.004 eV (0.6% of their mean size), and by at most 0.03."], "outcome": "The top is a saddle that was converged on DFT's forces, with a negative curvature along its mode. DFT relaxations from its two sides gave the structures before and after it. Those could stop at 0.05 eV/Å, so either may be a shelf and no true minimum.", "top_above_the_reactants_eV": {"rev-vdW-DF2": 0.12, "r²SCAN+rVV10": 0.15, "optB88-vdW": 0.13, "RPBE": 0.1, "range": "0.05 eV, 40% of their mean size (0.03 eV without RPBE)"}, "reaction_energy_eV": {"rev-vdW-DF2": -0.4, "r²SCAN+rVV10": -0.34, "optB88-vdW": -0.39, "RPBE": -0.45, "range": "0.11 eV, 28% of their mean size (0.06 eV without RPBE)", "signs": "agree"}, "rates": {"about": "By transition-state theory, at kT/h over the highest in free energy of the top and the two sides, with no tunnelling, diffusion or count of equivalent paths. Where two fragments meet, a constant is per site, and is to be multiplied by both coverages. The adsorbate's atoms vibrate harmonically on a rigid slab, with imaginary modes and those under 50 cm⁻¹ raised to that, which understates the entropy of what is loosely bound.", "°C": [200, 300, 400], "forward": {"rev-vdW-DF2_zero_point_change_to_the_top_eV": -0.07, "rev-vdW-DF2_prefactor_over_the_top_at_300_°C_per_s": "2.2e+13", "log10_rate_constant_per_s": {"rev-vdW-DF2": [12.7, 12.9, 13.1], "r²SCAN+rVV10": [12.5, 12.7, 12.9], "optB88-vdW": [12.6, 12.8, 13.0], "RPBE": [12.9, 13.1, 13.1], "range": [0.4, 0.4, 0.2], "range_without_RPBE": [0.2, 0.2, 0.2]}}, "backward": {"rev-vdW-DF2_zero_point_change_to_the_top_eV": -0.06, "rev-vdW-DF2_prefactor_over_the_top_at_300_°C_per_s": "2.4e+13", "log10_rate_constant_per_s": {"rev-vdW-DF2": [8.4, 9.3, 10.0], "r²SCAN+rVV10": [8.7, 9.6, 10.2], "optB88-vdW": [8.4, 9.3, 10.0], "RPBE": [8.0, 9.1, 9.7], "range": [0.7, 0.5, 0.5], "range_without_RPBE": [0.3, 0.3, 0.2]}}}, "in_rev-vdW-DF2": {"apart": {"BHOCH(CH2N(CH3)2)(CH3)*": "B to 3 Ni; H to 1 Ni; N to 1 Ni", "BOCH(CH2N(CH3)2)(CH3)*": "B to 3 Ni; N to 1 Ni", "H*": "H to 3 Ni"}, "along_the_path": {"before": {"eV_against_the_top_on_the_structures_mesh": -0.12, "parting_B1–H2_Å": 1.4, "bonded": "B to 3 Ni; H to 1 Ni; N to 1 Ni"}, "top": {"eV_against_the_top_on_the_structures_mesh": 0.0, "parting_B1–H2_Å": 1.88, "bonded": "B to 3 Ni; H to 1 Ni; N to 1 Ni"}, "after": {"eV_against_the_top_on_the_structures_mesh": -0.38, "parting_B1–H2_Å": 2.74, "bonded": "B to 3 Ni; H to 3 Ni; N to 1 Ni"}}, "at_the_top": {"bonds_to_the_slab_Å": {"B1–Ni(s)": [1.94, 2.0, 2.02], "H2–Ni(s)": [1.49], "N13–Ni(s)": [2.22]}, "own_bonds_Å": {"B1–O3": 1.36, "O3–C4": 1.45, "C4–C6": 1.52, "C4–C10": 1.52, "C10–N13": 1.49, "N13–C14": 1.49, "N13–C18": 1.49}, "bader_charge_e": 0.06, "bader_charges_e": {"B1": 0.91, "O3": -1.32, "C4": 0.46, "C6": 0.03, "C10": 0.3, "N13": -0.9, "C14": 0.28, "C18": 0.27}, "work_function_eV": {"clean": 5.33, "with_it": 3.87}, "d_band_centre_of_the_bonded_atoms_when_clean_eV": -1.46, "moment_of_the_cell_μB": {"clean": 41.45, "with_it": 39.99}, "largest_move_of_a_slab_atom_Å": 0.3, "wavenumbers_cm-1": "550i 69 84 89 111 144 162 172 198 212 231 272 280 309 327 331 373 439 461 472 519 549 795 833 892 913 976 986 1021 1073 1094 1124 1136 1162 1205 1230 1259 1287 1323 1352 1364 1377 1400 1412 1418 1424 1434 1435 1441 1443 1859 2705 2867 2870 2877 2943 2948 2968 2972 3008 3015 3021 3057", "structure_Å": "B1 0.00 0.00 1.39; H2 0.33 1.84 1.54; O3 0.18 -0.47 2.65; C4 -0.04 -1.89 2.89; H5 -0.41 -2.33 1.94; C6 -1.15 -2.02 3.93; H7 -0.86 -1.55 4.88; H8 -1.37 -3.08 4.11; H9 -2.06 -1.54 3.55; C10 1.20 -2.66 3.32; H11 0.89 -3.72 3.31; H12 1.46 -2.39 4.36; N13 2.45 -2.57 2.51; C14 3.32 -3.69 2.96; H15 3.45 -3.65 4.06; H16 2.86 -4.65 2.68; H17 4.30 -3.61 2.48; C18 3.16 -1.31 2.87; H19 2.55 -0.44 2.59; H20 3.35 -1.28 3.96; H21 4.12 -1.27 2.34; Ni(s) 1.20 -0.67 -0.06; Ni(s) -0.05 1.49 0.14; Ni(s) -1.31 -0.66 0.01; Ni(s) 2.38 -2.78 0.30"}}, "run_times": ["a search for a fragment's poses with the learned potential PET-MAD (85 atoms): 805 s on 16 vCPUs (AMD EPYC).", "a search for a step's saddles with the learned potential PET-MAD (85 atoms): 683 s on 16 vCPUs (AMD EPYC).", "rev-vdW-DF2 search for a saddle and its ends in our DFT code, with the learned potential PET-MAD choosing the steps, 2 runs (85 atoms): 787 to 2,876 s each on 16 vCPUs (AMD EPYC, Intel Xeon).", "rev-vdW-DF2 relaxation of a slab in our DFT code (64 atoms): 78 s on 16 vCPUs (AMD EPYC).", "rev-vdW-DF2 single point on a slab in our DFT code, with a search for lower electronic states, 3 runs (64 to 85 atoms): 123 to 488 s each on 16 vCPUs (AMD EPYC, Intel Xeon).", "r²SCAN+rVV10 single point on a slab in our DFT code, with a search for lower electronic states, 2 runs (64 to 85 atoms): 859 to 960 s each on 16 vCPUs (AMD EPYC, Intel Xeon).", "optB88-vdW single point on a slab in our DFT code, with a search for lower electronic states, 2 runs (64 to 85 atoms): 463 to 535 s each on 16 vCPUs (AMD EPYC, Intel Xeon).", "RPBE single point on a slab in our DFT code, with a search for lower electronic states, 2 runs (64 to 85 atoms): 145 to 187 s each on 16 vCPUs (AMD EPYC, Intel Xeon).", "searches for saddles and their ends with a learned potential, and not DFT (85 atoms): 18 s on one shared H100.", "rev-vdW-DF2 force constants of an adsorbate by finite differences in our DFT code, 4 runs (85 atoms): 928 to 1,784 s each on 16 vCPUs (AMD EPYC, Intel Xeon)."]}